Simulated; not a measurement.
{"formula": "TiNbPt2", "space_group": "P4/mmm", "property": "magnetic moments under pressure", "method": {"name": "r²SCAN, from cells of slightly less and more volume with the shape and atoms relaxed, at 0 K", "program": "dft", "known_error": "In our tests of r²SCAN on three strongly magnetic metals, the net moment's fall with pressure was within 12% of the measured one in two of them, but three times too small in YFe₂, and in 29 crystals whose d ln m/d ln V was 1 or more, another meta-GGA found no magnetic order in half, and typically differed by a factor of two in the rest."}, "notes": ["The values leave out spin–orbit coupling.", "The remaining notes are on the crystal's structure and ground state.", "r²SCAN can give a metal moments that are too large, or that the real one lacks, and can choose the wrong order."], "caution": "The crystal's structure or ground state is in some doubt; see the notes after the results.", "structure": {"cell": {"a": 2.805, "c": 8.009}, "sites": [["Ti", "1a", 0, 0, 0], ["Nb", "1b", 0, 0, 0.5], ["Pt", "2h", 0.5, 0.5, 0.2433]], "relaxed_in": "r²SCAN", "starting_structure": "a calculated one from the Alexandria database"}, "values": {"log_moment_slope_with_log_volume": 0.85, "hydrostatic_bulk_modulus_GPa": 228}, "ground_state": {"method": "r²SCAN", "program": "dft", "energy_above_hull_meV_per_atom": 13, "magnetic_order": "ferromagnetic", "kind_of_order_is_decided_in_this_method": false}, "notes_on_the_results": {"notes": ["With 2% less and more volume (steps of 0.02 in ln V), and the shape and atoms relaxed, in the same magnetic order, the pressure changes by +4.76 and −4.34 GPa, which is a bulk modulus of 228 GPa. Each 1% of volume changes a by 0.36% and c by 0.28%.", "The integral of the spin density's size, which is 0.20 μB per atom, changes by −1.66% when squeezed and by +1.75% when stretched, so d ln m/d ln V is 0.85. The net moment changes by −0.008 and +0.009 μB per formula unit.", "The remaining notes are on the crystal's structure and ground state.", "The magnetic order is undecided, since the lowest states are too close to rank with confidence."]}, "run_times": {"this_property": ["r²SCAN relaxation in a fixed cell, 5 runs (4 atoms, 3,380 k-points, spin-polarised): from 10 s to 23 s (both of those: 3 steps) on 16 vCPUs, summing to 87 s."]}}